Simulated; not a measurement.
{"step": "cyclo[C(CHC)CHCHCHCH]* → cyclo[C(CHC)CCHCHCH]* + H*", "face": "Ir(111)", "about": "Part of a network of reactions for the thermal atomic layer deposition of Ir on itself. The slab was cut from the crystal at rev-vdW-DF2's lattice (a = 3.859 Å), and is 11.1 Å thick, with its lowest 67% of atoms held. In rev-vdW-DF2's tests of this slab with Cl, CO and an adatom, a finer k-mesh than the energies' moved an energy of adsorption by up to 0.02 eV (1.0%), a wider cell (where the site was the same) by 0.05 eV (2.3%), and more held layers by 0.06 eV (2.9%), where the percentages are of those energies' mean size.", "method": "Plane-wave PAW DFT in our DFT code. rev-vdW-DF2 made the structures and vibrations, from starts that learned potentials proposed, and r²SCAN+rVV10, optB88-vdW and RPBE are single points on those structures. optB88-vdW is close kin to rev-vdW-DF2, so their agreement shows little, and RPBE has no dispersion, so it binds large fragments too weakly. A star marks what is adsorbed. Each fragment is alone in its cell on a clean face, where a film that grows is crowded and rough. Energies are electronic, with no zero-point energy unless they say so. The slab is Ir96, with its lowest 64 atoms held, in a cell of 1.03 nm² by 27.5 Å, with a dipole correction. Its k-mesh is 2×2 shifted for structures and 3×3 shifted for energies, which are extrapolated from a Gaussian smearing of 0.2 eV. Each energy had a search for lower electronic states. rev-vdW-DF2's also tested for a magnet, and the other methods have spin only where it found one. Wavenumbers are with the slab held still, so by the reduced mass the stretch of a bond to one of its atoms is too low, by up to about half where that atom is much the lighter. Reactants and products are each at their lowest found, and apart, from runs that aren't among those timed here. Atoms count as bonded within 1.22 times the sum of their covalent radii plus 0.1 Å, and hollows of different stacking aren't told apart.", "search": "The learned potential PET-MAD began 18 scans and 40 guesses with the bonds half made, and refined the lowest, which it also tried at 24 other places. Another learned potential climbed from 32 copies of the lowest tops. DFT tried 4 of the lowest paths, and a lower one may exist. Moves between sites and conformers are taken to be faster than the step. One calculator jumped between all these structures, which is the likely cause of any warning on its trajectory's energy.", "known_errors": ["Against 15 barriers of small molecules on Ru, Rh, Ir and NiAl, derived from measurements (three are those of functionals that match molecular beams, one of them RPBE), the mean absolute error was 0.41 eV (46% of the mean size) in rev-vdW-DF2, 0.50 (55%) in r²SCAN+rVV10, 0.35 (39%) in optB88-vdW and 0.16 (18%) in RPBE. On average rev-vdW-DF2 put the 7 from the gas 0.56 eV (77%) too low, the 5 splittings on the surface 0.29 eV (31%) too low and the 3 recombinations 0.28 eV (22%) too high. In rev-vdW-DF2, 29 differences between them of over 0.2 eV (0.87 on average) were 58% off, and 86% had the right sign. So rev-vdW-DF2 missed our pass mark (0.2 eV and 25%, with differences under 50% off and 85% right in sign). RPBE met it. Trends between faces are barely tested. No measured case had a halogen, a precursor or a large ligand, or was on Mo or a silicide.", "A random 162 steps were searched again on PET-MAD alone, about three times as hard and from another seed. In rev-vdW-DF2 its top was over 0.1 eV lower (about 14% of a typical barrier) in 24, and that much higher in 11. Only 10 of the lower ones were converged saddles that lead to the products, and those were at most 0.5 eV lower.", "As a test of the program alone, VASP made r²SCAN+rVV10 single points on the same structures for 1099 steps of smaller fragments without spin. Its barriers differed from our DFT code's by a mean 0.004 eV (0.6% of their mean size), and by at most 0.03."], "outcome": "The top is a saddle that was converged on DFT's forces, with a negative curvature along its mode. DFT relaxations from its two sides gave the structures before and after it. Those could stop at 0.05 eV/Å, so either may be a shelf and no true minimum.", "top_above_the_reactants_eV": {"rev-vdW-DF2": 1.11, "r²SCAN+rVV10": 1.11, "optB88-vdW": 1.22, "RPBE": 1.19, "range": "0.11 eV, 10% of their mean size (0.11 eV without RPBE)"}, "reaction_energy_eV": {"rev-vdW-DF2": 0.53, "r²SCAN+rVV10": 0.48, "optB88-vdW": 0.61, "RPBE": 0.58, "range": "0.13 eV, 24% of their mean size (0.13 eV without RPBE)", "signs": "agree"}, "rates": {"about": "By transition-state theory, at kT/h over the highest in free energy of the top and the two sides, with no tunnelling, diffusion or count of equivalent paths. Where two fragments meet, a constant is per site, and is to be multiplied by both coverages. The adsorbate's atoms vibrate harmonically on a rigid slab, with imaginary modes and those under 50 cm⁻¹ raised to that, which understates the entropy of what is loosely bound.", "°C": [200, 300, 400], "forward": {"rev-vdW-DF2_zero_point_change_to_the_top_eV": -0.17, "rev-vdW-DF2_prefactor_over_the_top_at_300_°C_per_s": "6.4e+12", "log10_rate_constant_per_s": {"rev-vdW-DF2": [2.8, 4.6, 5.9], "r²SCAN+rVV10": [2.8, 4.6, 5.9], "optB88-vdW": [1.5, 3.6, 5.0], "RPBE": [1.9, 3.9, 5.3], "range": [1.3, 1.0, 0.9], "range_without_RPBE": [1.3, 1.0, 0.9]}}, "backward": {"rev-vdW-DF2_zero_point_change_to_the_top_eV": -0.03, "rev-vdW-DF2_prefactor_over_the_top_at_300_°C_per_s": "6.5e+12", "log10_rate_constant_per_s": {"rev-vdW-DF2": [6.9, 8.0, 8.7], "r²SCAN+rVV10": [6.4, 7.6, 8.4], "optB88-vdW": [6.6, 7.7, 8.5], "RPBE": [6.7, 7.8, 8.6], "range": [0.5, 0.4, 0.3], "range_without_RPBE": [0.5, 0.4, 0.3]}}}, "in_rev-vdW-DF2": {"apart": {"cyclo[C(CHC)CHCHCHCH]*": "C to 3 Ir; C to 1 Ir (×6)", "cyclo[C(CHC)CCHCHCH]*": "C to 3 Ir; C to 1 Ir (×5); C to 2 Ir", "H*": "H to 1 Ir"}, "along_the_path": {"before": {"eV_against_the_top_on_the_structures_mesh": -0.9, "parting_C5–H6_Å": 1.1, "bonded": "C to 3 Ir; C to 1 Ir (×6)"}, "top": {"eV_against_the_top_on_the_structures_mesh": 0.0, "parting_C5–H6_Å": 1.56, "bonded": "C to 3 Ir; C to 1 Ir (×5); C to 2 Ir; H to 1 Ir"}, "after": {"eV_against_the_top_on_the_structures_mesh": -0.37, "parting_C5–H6_Å": 2.75, "bonded": "C to 3 Ir; C to 1 Ir (×5); C to 2 Ir; H to 2 Ir"}}, "at_the_top": {"bonds_to_the_slab_Å": {"C1–Ir(s)": [1.99, 2.06, 2.1], "C2–Ir(s)": [2.19], "C4–Ir(s)": [2.14], "C5–Ir(s)": [2.06, 2.31], "H6–Ir(s)": [1.66], "C7–Ir(s)": [2.11], "C9–Ir(s)": [2.24], "C11–Ir(s)": [2.25]}, "own_bonds_Å": {"C1–C2": 1.45, "C2–C4": 1.51, "C4–C5": 1.47, "C5–C7": 1.49, "C7–C9": 1.52, "C4–C11": 1.45, "C9–C11": 1.5}, "bader_charge_e": -0.6, "bader_charges_e": {"C1": -0.38, "C2": -0.06, "C4": -0.07, "C5": -0.18, "C7": -0.08, "C9": -0.07, "C11": -0.07}, "work_function_eV": {"clean": 5.75, "with_it": 4.61}, "d_band_centre_of_the_bonded_atoms_when_clean_eV": -2.13, "largest_move_of_a_slab_atom_Å": 0.22, "wavenumbers_cm-1": "866i 204 223 277 338 420 436 448 469 502 528 539 593 613 687 737 810 834 866 885 890 913 961 1019 1121 1138 1180 1195 1234 1266 1319 1889 3007 3022 3033 3078", "structure_Å": "C1 0.00 0.00 1.30; C2 -0.82 -0.90 2.07; H3 -1.51 -0.53 2.84; C4 -0.54 -2.39 2.07; C5 -1.56 -3.38 1.72; H6 -3.07 -3.01 1.86; C7 -1.10 -4.77 2.01; H8 -1.66 -5.38 2.73; C9 0.40 -4.65 2.16; H10 0.91 -5.28 2.91; C11 0.67 -3.18 2.19; H12 1.63 -2.76 2.50; Ir(s) -1.55 -0.61 0.02; Ir(s) 1.38 -0.63 0.02; Ir(s) -0.10 1.73 0.18; Ir(s) -0.03 -2.92 0.06; Ir(s) -2.91 -3.00 0.21; Ir(s) -1.48 -5.40 0.03; Ir(s) 1.23 -5.34 0.20"}}, "run_times": ["a search for a fragment's poses with the learned potential PET-MAD (108 atoms): 758 s on 16 vCPUs (AMD EPYC).", "a search for a step's saddles with the learned potential PET-MAD (108 atoms): 1,698 s on 16 vCPUs (AMD EPYC).", "rev-vdW-DF2 search for a saddle and its ends in our DFT code, with the learned potential PET-MAD choosing the steps, 2 runs (108 atoms): 778 to 1,656 s each on 16 vCPUs (AMD EPYC).", "rev-vdW-DF2 relaxation of a slab in our DFT code (96 atoms): 58 s on 16 vCPUs (AMD EPYC).", "rev-vdW-DF2 single point on a slab in our DFT code, with a search for lower electronic states, 3 runs (96 to 108 atoms): 30 to 583 s each on 16 vCPUs (AMD EPYC).", "r²SCAN+rVV10 single point on a slab in our DFT code, with a search for lower electronic states, 2 runs (96 to 108 atoms): 206 to 279 s each on 16 vCPUs (AMD EPYC).", "optB88-vdW single point on a slab in our DFT code, with a search for lower electronic states, 2 runs (96 to 108 atoms): 52 to 106 s each on 16 vCPUs (AMD EPYC).", "RPBE single point on a slab in our DFT code, with a search for lower electronic states, 2 runs (96 to 108 atoms): 39 to 82 s each on 16 vCPUs (AMD EPYC).", "searches for saddles and their ends with a learned potential, and not DFT (108 atoms): 20 s on one shared H100.", "rev-vdW-DF2 force constants of an adsorbate by finite differences in our DFT code, 2 runs (108 atoms): 1,191 to 1,192 s each on 16 vCPUs (AMD EPYC)."]}